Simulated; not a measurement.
{"formula": "MgMnP2O7", "space_group": "C2", "property": "altermagnetism and spin splitting", "method": {"name": "r²SCAN+U (U = 1.7 eV on Mn)", "program": "dft", "known_error": "Its classing of a given order agreed with a second analysis for all 137 antiferromagnets in our tests, so it is as sure as the calculated order and structure."}, "notes": ["In the calculated order, spins are opposed in all of the Mn–Mn pairs at 4.52 Å and in none at 5.33 Å. The real crystal's pattern can be another.", "The remaining notes are on the crystal's structure and ground state.", "In our tests on oxides of divalent Mn or Ni, the gap in r²SCAN with a U was mostly too narrow, by up to 1.8 eV.", "r²SCAN+U can choose the wrong magnetic order, or give one to a crystal that really has none."], "values": {"is_altermagnet": false, "largest_spin_moment_within_a_sphere_μB": 4.24}, "structure": {"cell": {"a": 6.549, "b": 8.401, "c": 4.522, "beta": 102.93}, "sites": [["Mg", "2a", 0, 0, 0], ["Mn", "2a", 0, 0.3806, 0], ["P", "4c", 0.2156, 0.6793, 0.4088], ["O", "2b", 0, 0.6387, 0.5], ["O", "4c", 0.1258, 0.1858, 0.2889], ["O", "4c", 0.201, 0.8343, 0.2351], ["O", "4c", 0.2448, 0.5359, 0.2141]], "relaxed_in": "r²SCAN+U (U = 1.7 eV on Mn)", "starting_structure": "a calculated one from the Materials Project"}, "ground_state": {"method": "r²SCAN+U", "program": "dft", "energy_above_hull_meV_per_atom": 0, "magnetic_order": "antiferromagnetic"}, "notes_on_the_results": {"notes": ["It isn't an altermagnet, since a translation takes one spin's atoms to the other's, which makes the two spins' bands the same at every k-point. None of the orders that were searched is one."]}}